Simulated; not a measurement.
{"formula": "TlPt(SO4)2", "space_group": "C2/m", "property": "altermagnetism and spin splitting", "method": {"name": "r²SCAN", "program": "dft", "known_error": "Its classing of a given order agreed with a second analysis for all 137 antiferromagnets in our tests, so it is as sure as the calculated order and structure."}, "notes": ["In the calculated order, spins are opposed in all of the Pt–Pt pairs at 4.96 Å and in none at 5.12 Å. The real crystal's pattern can be another.", "The values leave out spin–orbit coupling.", "The remaining notes are on the crystal's structure and ground state.", "The magnetic orders were compared without spin–orbit coupling, which is strong on Pt, and can change which is lowest.", "r²SCAN can choose the wrong magnetic order, or give one to a crystal that really has none."], "caution": "The crystal's structure or ground state is in some doubt; see the notes after the results.", "structure": {"cell": {"a": 8.505, "b": 5.124, "c": 8.303, "beta": 92.19}, "sites": [["Tl", "2a", 0, 0, 0], ["Pt", "2c", 0, 0, 0.5], ["S", "4i", 0.3816, 0, 0.6908], ["O", "4i", 0.2709, 0, 0.5536], ["O", "4i", 0.3189, 0, 0.8506], ["O", "8j", 0.0105, 0.2627, 0.3181]], "relaxed_in": "r²SCAN", "starting_structure": "a calculated one from the Alexandria database"}, "values": {"is_altermagnet": false, "largest_spin_moment_within_a_sphere_μB": 0.54}, "ground_state": {"method": "r²SCAN", "program": "dft", "energy_above_hull_meV_per_atom": 15, "magnetic_order": "antiferromagnetic"}, "notes_on_the_results": {"notes": ["It isn't an altermagnet, since a translation takes one spin's atoms to the other's, which makes the two spins' bands the same at every k-point. None of the orders that were searched is one.", "The remaining notes are on the crystal's structure and ground state.", "Without a U, the gap in r²SCAN of a compound with moments on an open d shell can be several times too narrow."]}}